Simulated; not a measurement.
{"formula": "CdO", "space_group": "P3m1", "property": "refractive index and optical absorption", "method": {"name": "r²SCAN by independent particles, moved to HSE06's gap, without excitons, local fields, phonons or spin–orbit coupling", "program": "dft"}, "notes": ["Optical spectrum by independent particles, in the DFT code with r²SCAN, without excitons, local fields, phonons or spin–orbit coupling. Every transition is moved up by 0.93 eV, which makes the least direct gap 1.05 eV, as in HSE06. That is also its band gap.", "The remaining notes are on the crystal's structure and ground state.", "The gap of an oxide of Zn, Cd, In or tetravalent Sn in r²SCAN is often half the real one."], "caution": "Some of these results are doubtful; see the notes after them.", "values": {"refractive_index_at_589_nm": null, "onset_of_direct_absorption_at_1_per_μm_eV": null}, "structure": {"cell": {"a": 3.618, "c": 17.248}, "sites": [["Cd", "1a", 0, 0, 0], ["Cd", "1a", 0, 0, 0.3329], ["Cd", "1a", 0, 0, 0.6662], ["Cd", "1b", "1/3", "2/3", 0.1667], ["Cd", "1b", "1/3", "2/3", 0.4991], ["Cd", "1c", "2/3", "1/3", 0.8329], ["O", "1a", 0, 0, 0.2051], ["O", "1a", 0, 0, 0.5379], ["O", "1a", 0, 0, 0.8716], ["O", "1b", "1/3", "2/3", 0.0389], ["O", "1b", "1/3", "2/3", 0.3713], ["O", "1c", "2/3", "1/3", 0.7051]], "relaxed_in": "r²SCAN", "starting_structure": "a calculated one from the Alexandria database"}, "ground_state": {"method": "r²SCAN", "program": "dft", "energy_above_hull_meV_per_atom": 84, "magnetic_order": "none"}, "notes_on_the_results": {"notes": ["The unshifted direct gap is under 0.15 eV. The dipoles grow as one over that gap, and a shift doesn't shrink them, so the absorption near the edge can be far too high. So none of the figures in these notes is given as a value.", "The transition across r²SCAN's least direct gap, at Γ, is allowed: its Kane energy 2|p|²/m is 2.62 eV, as a mean over polarisations (3.9 across c and 0.00 along c). That is summed over the 2 transitions within about 0.03 eV of the lowest. Another strong one lies only 0.09 eV higher, and isn't counted.", "Averaged over polarisations, absorption reaches 1 per μm (10⁴ cm⁻¹) at 1.05 eV, which is at the band gap of 1.05 eV, and 10 per μm at 1.52 eV. At 589 nm (2.10 eV) it is 13 per μm.", "The polarisations' onsets lie close together: their spread, from where one reaches 1 per μm to where all do, is 0.07 eV.", "Up to 8 eV, the mean ε₂ has peaks of 3.1 at 1.4 eV and 2.3 at 6.7 eV.", "With the ions held, the mean permittivity is 5.60 in the static limit, for a long-wave index of 2.37 and a birefringence of 0.058. At 589 nm the mean refractive index is 2.11 (2.09 across c and 2.16 along c), with a birefringence of 0.064. That photon's energy lies above the direct gap, so the index there is the real part of a complex one, and can change fast with the wavelength. The mean index doesn't rise from 656 nm to 486, where it is 2.19 and 2.00, so it has no Abbe number.", "Sunlight (AM1.5G) offers 45.6 mA/cm² above the band gap of 1.05 eV, of which a film 500 nm thick on a mirror, with no reflection at its front, absorbs 45.4. With only the radiative loss of a perfect absorber with that gap, the film's efficiency would be 31.8%.", "The shift exceeds the gap that it corrects, so the strength of the absorption near the edge is uncertain.", "The remaining notes are on the crystal's structure and ground state.", "The crystal lies 84 meV per atom above another structure of this formula, a measured one (COD 9006671) in space group Fm-3m."], "on_the_method": {"known_error": "Our tests don't cover a spectrum that fails its checks."}}, "run_times": {"this_property": ["HSE06 single point with band energies (12 atoms, 144 k-points, bands at 1 k-point): 64 s on 16 vCPUs (AMD EPYC).", "r²SCAN single point with independent-particle optics, 2 runs (12 atoms, 200 k-points): 24 s (1 k-point for the optics, 15 empty bands) and 12 min (41 empty bands) on 4 vCPUs (AMD EPYC).", "Together these used 65 vCPU-minutes."]}}